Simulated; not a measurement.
{"formula": "CaMoO4", "space_group": "I4_1/a", "property": "point defect", "of": {"defect": "C on O's site"}, "method": {"name": "r²SCAN supercell at one k-point, searched from several starting structures in PBEsol, relaxed in VASP, given its energies by single points in our DFT code, corrected for its size, and set against HSE06's band edges, with VASP's changes of energy in a larger supercell of 144 atoms", "program": "VASP 6.6.1 for the supercells' structures, with our DFT code for their energies, our DFT code for the band edges and the permittivity, and pydefect 0.10.1 for the correction", "known_error": "Twenty-four acceptors' levels were 0.26 eV from measured ones on average, and mostly too deep; formation energies were 0.5 eV off for Schottky and Frenkel pairs, nearly all in halides, and a like calculation of neutral oxygen vacancies was 0.8 eV off; those tests had no larger supercell, with which 21 acceptors' error fell from 0.22 to 0.16 eV. All those tests but the oxygen vacancies' had VASP's energies for the supercells, and not our DFT code's. The cells weren't relaxed again in our DFT code, which would usually change the energies only slightly. A capture's relaxation and emission peak are more sensitive to that."}, "notes": ["Charges from +4 to −2 were calculated, in a supercell of 60 atoms whose images lie 10.0 Å apart. There, at one mean-value k-point, away from Γ, VASP relaxed 54 defect structures with PBEsol, and then, with r²SCAN, the best at each charge that the defect held. A relaxation stops, often at its first step in the second functional, once it is predicted to gain under 4 meV more in the first or 8 meV in the second, and that gain is counted. One that runs out of steps may have up to 50 meV left. The size correction (after Kumagai and Oba) uses a static permittivity of 9.5 to 11.6 by axis.", "The remaining notes are on the crystal's structure and ground state.", "In a wide-gap oxide of Ti, V, Nb, Ta, Mo or W, the gap in r²SCAN is typically 0 to 15% below the measured edge of absorption, by our tests."], "caution": "Some of these results are doubtful; see the notes after them.", "structure": {"origin_choice": 2, "cell": {"a": 5.226, "c": 11.382}, "sites": [["Ca", "4a", 0, 0.25, 0.125], ["Mo", "4b", 0, 0.25, 0.625], ["O", "16f", 0.1505, 0.0075, 0.7098]], "relaxed_in": "r²SCAN", "starting_structure": "a measured one from the Crystallography Open Database"}, "values": {"host_band_gap_eV": 4.88, "stable_charges": [4, 2, 1, 0, -1, -2], "further_charges_may_be_stable": true, "transition_levels": [{"charges": "+4/+2", "above_valence_band_eV": 2.33, "below_conduction_band_eV": 2.55}, {"charges": "+2/+1", "above_valence_band_eV": 2.75, "below_conduction_band_eV": 2.14}, {"charges": "+1/0", "above_valence_band_eV": 3.21, "below_conduction_band_eV": 1.67}, {"charges": "0/-1", "above_valence_band_eV": 3.64, "below_conduction_band_eV": 1.24}, {"charges": "-1/-2", "above_valence_band_eV": 3.7, "below_conduction_band_eV": 1.18}], "formation_energy_with_fermi_level_at_valence_band_top_eV": {"+4": -6.0, "+3": -3.62, "+2": -1.34, "+1": 1.41, "0": 4.62, "-1": 8.26, "-2": 11.96}, "formation_energy_with_fermi_level_in_mid_gap_eV": 3.54, "growth_for_these_energies": {"favours_the_defect": "most", "chemical_potentials_from_elements_at_0_K_eV": {"C": 0.0, "O": -3.26}, "in_equilibrium_with": ["elemental C", "solid Ca₃MoO₆ from Alexandria", "solid MoC from the Materials Project"]}, "unpaired_electrons": {"+4": 0, "+2": 0, "+1": 1, "0": 0, "-1": 1, "-2": 0}, "capture_of_a_carrier": {"charge_before": 4, "captures": "electron", "zero_phonon_line_eV": 2.51, "relaxation_energy_eV": 0.84, "mean_phonon_energy_meV": 73, "huang_rhys_factor": 11.5, "classical_barrier_to_nonradiative_capture_eV": 0.82, "emission_peak_if_radiative_eV": 1.67, "emission_width_at_300_K_eV": 0.62}}, "ground_state": {"method": "r²SCAN", "program": "our DFT code", "energy_above_hull_meV_per_atom": 0, "magnetic_order": "none"}, "notes_on_the_results": {"notes": ["Aligned by the mean electrostatic potential, HSE06's valence-band top lies 0.70 eV below r²SCAN's, and its conduction-band bottom 0.38 eV above r²SCAN's, whose gap is 3.80 eV with the supercell's settings. Unless it is said below, a deep level stays put while those edges move, so its depth changes by that edge's shift.", "The formation energies and levels are from single points in our DFT code with r²SCAN, at the same k-point, on the structures that VASP relaxed: the perfect cell's and the defect's at charges of +4, +3, +2, +1, 0, −1 and −2. The elements' energies are our DFT code's too, as the chemical potentials are. The structures, the spins, the orbitals that decide which states count, the changes in the larger supercell and the relaxation that follows a capture are VASP's. So are r²SCAN's own gap and band edges above, and the energy by which the perfect crystal traps a carrier, which therefore compares only roughly with the energies here.", "With r²SCAN, VASP also relaxed the states that are stable or nearly so in a larger supercell, of 144 atoms whose images lie 12.5 Å apart, and corrected them likewise. That changed their energies by +0.44 eV at +4, +0.57 eV at +3, +0.09 eV at +2, +0.01 eV at +1, −0.01 eV at 0, +0.02 eV at −1 and −0.01 eV at −2. The results include those changes, while the structures, the relaxation that follows a capture and any other state's energy are the first cell's. Counting from the valence-band top, the first cell alone gave (+4/+3) at 2.24 eV; (+3/+2) at 2.76 eV; (+2/+1) at 2.82 eV; (+1/0) at 3.24 eV; (0/−1) at 3.61 eV; (−1/−2) at 3.73 eV. A still larger cell might move (+4/+2) and the formation energy by up to as much again, either way.", "The level (+4/+2) takes more than one electron at once, but there the charge +3 lies 0.04 eV higher, so near that a negative U isn't shown.", "At a charge of −2, it has 1 Mo at 1.79 Å, where O had 1 Mo at 1.78 Å, and lies 0.4 Å off the site. At a charge of −1, with one unpaired electron and 50% of the atoms' spin on one C, it has 1 Mo at 1.84 Å, where O had 1 Mo at 1.78 Å. At a charge of 0, it has 1 O at 1.42 Å and 1 Mo at 1.92 Å, where O had 1 Mo at 1.78 Å, and lies 1.1 Å off the site. At a charge of +1, with one unpaired electron and 62% of the atoms' spin on one Mo and one C, it has 1 O at 1.33 Å, where O had 1 Mo at 1.78 Å (of which 1 Mo is now 2.05 Å away), and lies 1.3 Å off the site. At a charge of +2, it has 2 O at 1.40 to 1.46 Å, where O had 1 Mo at 1.78 Å (of which 1 Mo is now 2.06 Å away), and lies 1.6 Å off the site, and one Mo atom has moved 0.7 Å away from the defect's site.", "At a charge of +4 the defect can capture an electron from the conduction-band bottom, which frees 2.51 eV. The atoms then move, by 1.9 amu^½ Å in mass-weighted distance, and give 0.84 eV to phonons, so the emission peaks at 1.67 eV. Of that relaxation, 0.51 eV is the correction for the cell's size, mostly for the ions' polarisation beyond it. The motion and its forces are only those within the cell. By the forces that set off that motion, the phonons' mean energy is 73 meV, and so the Huang–Rhys factor is 12. That makes the band 0.59 eV wide at half its height in the cold, and 0.62 eV at 300 K. The two states' parabolas cross 0.82 eV up, which is the classical barrier to capture without light. Any error in HSE06's gap passes into these energies. This capture is at the level (+4/+3), 2.37 eV above the valence-band top and 2.51 eV below the conduction-band bottom. That isn't among the levels above, since the state at a charge of +3 misses being stable by 0.04 eV where it comes nearest. In that state, with one unpaired electron and 70% of the atoms' spin on one Mo, it has 2 O at 1.24 to 1.32 Å, where O had 1 Mo at 1.78 Å (of which 1 Mo is now 1.99 Å away), and lies 1.1 Å off the site, and one O atom has moved 1.7 Å towards the defect's site. Stiff modes rule the phonons' mean energy, so the Huang–Rhys factor is a lower bound. The electron is taken from its band's edge, though by this method it first traps itself in this crystal, by 0.70 eV, which would lower the zero-phonon line by as much. In our tests in GaN, this method's emission peaks were 0.15 to 0.9 eV too low.", "At a charge of +4 at least one starting structure didn't settle, or rearranged the whole cell, and is left out.", "O₂ is taken as no richer than at 1000 K and 1 bar, and all else is at 0 K. With the Fermi level less than 1.50 eV above the valence-band top its energy is below zero, so it would form until it had pushed the Fermi level back.", "The size correction reaches 2.3 eV in the first supercell, so the energy at a charge of +4 is less sure. The charge −1 is stable by only 0.03 eV, which is within this method's error, so it may not be stable at all. Its structure at a charge of +4 isn't described here, and may differ by bonds that are broken or made. No charge more positive than +4 was calculated, though it may reach one, so a level may be missing, and the formation energy too high. Only the nearest neighbours are listed, so longer bonds may be left out. In such a compound of Mo, HSE06's gap may be too wide as well as too narrow, and the levels' depths err with it. The edges' error also passes into the formation energies of charged states, and of those with a shallow or localised carrier.", "The remaining notes are on the crystal's structure and ground state.", "Learned potentials relaxed some other structures of this formula and put them higher, and DFT didn't calculate them, so one may still be lower."]}, "run_times": {"this_property": ["Our DFT code, r²SCAN single point, 9 runs: from 8 s (12 atoms, 75 k-points) to 45 s (60 atoms, 1 k-point, spin-polarised, charged cell) on 4 vCPUs, summing to 3.4 min.", "Our DFT code, HSE06 single point with band energies (12 atoms, 32 k-points, bands at 2 k-points): 21 s on 16 vCPUs (AMD EPYC).", "Our DFT code, r²SCAN single point with band energies (12 atoms, 128 k-points, bands at 4 k-points): 6 s on 4 vCPUs (AMD EPYC).", "Our DFT code, r²SCAN DFPT Γ-point phonons, permittivity and Born charges with their ground state (12 atoms, 75 k-points, further k-points of its own for the field's response): 16 s on 16 vCPUs (AMD EPYC).", "pydefect, finite-size charge corrections, 55 runs: 2 to 3 s each on 4 vCPUs, summing to 2.0 min.", "Its runs, timed or not, include those on the perfect crystal, and any on an element, but not those behind its hull of competing phases."]}}